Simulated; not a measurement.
{"formula": "Ir2Pd3", "space_group": "R-3m", "property": "Mössbauer parameters", "of": {"nucleus": "193Ir"}, "method": {"name": "r²SCAN", "program": "dft", "known_error": "These runs use's own PAW data, which differ from the ground state's."}, "notes": ["Spin–orbit coupling is left out, which can move the gradients at and beside Ir. In our tests it moved some heavy elements' by next to nothing, and Bi's in Bi₂Se₃ by over half."], "values": {"sites": {"Ir": {"isomer_shift_mm_per_s": 0.12, "quadrupole_splitting_mm_per_s": 0.75, "Vzz_1e21_V_per_m2": 4.84, "asymmetry": 0, "Vzz_axis": "along c"}}}, "structure": {"cell": {"a": 2.744, "c": 33.53}, "sites": [["Ir", "6c", 0, 0, 0.1984], ["Pd", "3a", 0, 0, 0], ["Pd", "6c", 0, 0, 0.4014]], "relaxed_in": "r²SCAN", "starting_structure": "a calculated one from the Alexandria database"}, "ground_state": {"method": "r²SCAN", "program": "dft", "energy_above_hull_meV_per_atom": 31, "magnetic_order": "none"}, "notes_on_the_results": {"notes": ["The parameters are for atoms at rest. Velocities are for the γ ray of 73 keV. The splitting has the sign of eQVzz, for the ground level's tabulated quadrupole moment Q of +751 mb (Stone, IAEA, INDC(NDS)-0833, 2021).", "By Löwdin's projections in the DFT code, Ir's d orbitals hold 7.83 electrons, and dxy + dx²−y² − (dxz + dyz)/2 − dz² is +0.05, with z along the axis of Vzz. These counts move charge from anions to cations, so they compare only between sites with like neighbours, and to about 0.03 electron. A positive imbalance makes Vzz more positive, but uneven p orbitals, which aren't counted, often outweigh it.", "The isomer shift is against Ir metal, from the density at the nucleus by a straight line that is fitted to the measured shifts of 7 sites. So few sites make the known error itself unsure, and five of them are complex ions, which we calculated in salts of our own choice."]}, "run_times": {"this_property": ["r²SCAN single point with electric field gradients (5 atoms, 5,400 k-points): 92 s on 4 vCPUs (Intel Xeon).", "r²SCAN single point with electric field gradients on a coarser k-mesh as a check (5 atoms, 2,738 k-points): 36 s on 4 vCPUs (Intel Xeon).", "r²SCAN single point (5 atoms, 1,568 k-points): 17 s on 4 vCPUs (AMD EPYC).", "Together these used 9.7 vCPU-minutes."]}}